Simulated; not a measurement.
{"formula": "Sc2NiSn6", "space_group": "Cmmm", "property": "orbital make-up of the electronic states", "method": {"name": "r²SCAN, with Löwdin's projections of the states", "program": "our DFT code", "known_error": "In our tests on 61 crystals, our DFT code and VASP agreed within 0.05 eV on a centre and 1 point on a share nine times in ten, but another choice of orbitals often changes a share by 10 to 60% of itself, and typically moves a centre by 0.1 eV, or by 0.3 for an early metal's d and 0.7 for a metal's p."}, "notes": ["Our DFT code projects the states on free atoms' orbitals, made orthogonal by Löwdin's method, and our own script averages over energy, so counts and shares are approximate.", "A shell's centre is the mean energy of the middle 80% of its filled states, over all its element's atoms, and its marks are the means around their 10% and 90% points. Its count includes its share of the bonds, so a formally empty shell has one too.", "Energies are from the Fermi level, and states are counted down to −12 eV, or −17 for Sc 3d, Sn 5s and Sn 5p. A shell may have gaps between its marks, so its centre is a mean and needn't be a level. Weight in a distant band can pull a mark far out, and the centre too.", "Densities of states are of both spins, and are converged to about 5%, except beside narrow peaks and in dips. Those at the Fermi level are averaged over about 0.1 eV, so beside a steep edge they take in its tail.", "The rest of the states lies in shells that aren't named, such as most elements' outer s, or in no orbital, as between the atoms. Most metals' empty p shells aren't projected on, so their neighbours' counts and shares take in part of that weight.", "The d shell of Sc is wide enough to take in part of the neighbours' states, so its weight in the filled states and at the Fermi level can be too high.", "These states are calculated without spin–orbit coupling, which would split Sn 5p.", "The remaining notes are on the crystal's structure and ground state.", "r²SCAN puts grey tin, the reference for Sn, about 0.1 eV per atom too far below white tin, the metal (against the real difference in Mehl et al., arXiv:2010.07168). So a metal's formation energy can be about 0.1 eV too high for each Sn atom, as our fit to measured intermetallics also finds, with a wide scatter. That changes its energy above the hull only where elemental Sn is a competing phase."], "values": {"filled_shells": {"Sc 3d": {"electrons_per_atom": 2.0, "centre_eV": -1.68, "lower_mark_eV": -5.6, "upper_mark_eV": -0.3}, "Ni 3d": {"electrons_per_atom": 8.9, "centre_eV": -2.18, "lower_mark_eV": -3.5, "upper_mark_eV": -1.2}, "Sn 5s": {"electrons_per_atom": 1.4, "centre_eV": -7.46, "lower_mark_eV": -10.3, "upper_mark_eV": -2.7}, "Sn 5p": {"electrons_per_atom": 2.7, "centre_eV": -3.31, "lower_mark_eV": -8.0, "upper_mark_eV": -0.8}}, "states_at_the_fermi_level_per_eV_per_atom": 0.31, "mean_states_per_eV_per_atom_in_ranges_from_the_fermi_level": {"−1.5 to 0 eV": 0.56, "−0.3 to 0 eV": 0.39, "0 to 0.3 eV": 0.33, "0 to 1.5 eV": 0.49}, "shares_at_the_fermi_level_percent": {"Sn 5p": 44, "Sc 3d": 39, "Sn 5s": 6, "Ni 3d": 6, "the rest": 4}, "states_at_the_fermi_level_per_eV_per_atom_of_its_element": {"Sc 3d": 0.54, "Ni 3d": 0.18, "Sn 5s": 0.03, "Sn 5p": 0.21}}, "structure": {"cell": {"a": 4.27, "b": 22.048, "c": 4.283}, "sites": [["Sc", "4i", 0, 0.1781, 0], ["Ni", "2c", 0.5, 0, 0.5], ["Sn", "4i", 0, 0.4278, 0], ["Sn", "4j", 0, 0.0725, 0.5], ["Sn", "4j", 0, 0.2952, 0.5]], "relaxed_in": "r²SCAN", "starting_structure": "a calculated one, made by putting other elements into a structure from the Materials Project or the Crystallography Open Database and relaxing it with the learned potential PET-OMat"}, "ground_state": {"method": "r²SCAN", "program": "our DFT code", "energy_above_hull_meV_per_atom": 9, "magnetic_order": "none"}, "notes_on_the_results": {"notes": ["Within 1.5 eV of the Fermi level the density of states, per eV and atom and averaged over about 0.1 eV, is highest (0.84) at the lower end of that range. Within 1.5 eV of the Fermi level it is lowest (0.31) at +0.10 eV."]}, "run_times": {"this_property": ["Our DFT code, r²SCAN single point with density of states (9 atoms, 648 k-points, 3,840-point k-mesh for the density of states): 33 s on 16 vCPUs (AMD EPYC)."]}}